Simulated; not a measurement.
{"formula": "C6H8AgBrN2", "space_group": "P2_1/c", "property": "electric field gradients and quadrupole couplings", "method": {"name": "r²SCAN+rVV10", "program": "dft", "known_error": "In our tests on 74 crystals, 83 quadrupole couplings of various elements lay typically 10% from the measured ones, and within 25% four times in five, though small ones can be far off."}, "notes": ["The gradients are for atoms at rest. Vzz is the tensor's principal value of largest size. A coupling is the size of eQVzz/h, for the isotope's tabulated quadrupole moment Q (Stone, IAEA, INDC(NDS)-0833, 2021). A site's number counts its element's sites in the structure's order.", "Our tests had no ²H, and no ¹⁴N in a molecule. Where water or a CH₃, NH₃ or NH₄ group turns, a measured coupling is an average, and can be far smaller.", "The remaining notes are on the crystal's structure and ground state.", "r²SCAN+rVV10 puts Cu's and Ag's filled d levels too high, so such a compound's gap is typically 0.6 to 1.1 eV too narrow, and can close."], "values": {"sites": {"Ag": {"Vzz_1e21_V_per_m2": -12.2, "asymmetry": 0.76}, "C1": {"Vzz_1e21_V_per_m2": 2.9, "asymmetry": 0.75}, "C2": {"Vzz_1e21_V_per_m2": 3.06, "asymmetry": 0.07}, "C3": {"Vzz_1e21_V_per_m2": 3.07, "asymmetry": 0.75}, "C4": {"Vzz_1e21_V_per_m2": 3.81, "asymmetry": 0.16}, "C5": {"Vzz_1e21_V_per_m2": 2.84, "asymmetry": 0.09}, "C6": {"Vzz_1e21_V_per_m2": 2.15, "asymmetry": 0.52}, "N1": {"Vzz_1e21_V_per_m2": -7.33, "asymmetry": 0.26, "isotope": "14N", "quadrupole_coupling_size_MHz": 3.62, "highest_NQR_line_MHz": 2.95}, "N2": {"Vzz_1e21_V_per_m2": -6.74, "asymmetry": 0.51, "isotope": "14N", "quadrupole_coupling_size_MHz": 3.33, "highest_NQR_line_MHz": 2.92}, "H1": {"Vzz_1e21_V_per_m2": 2.79, "asymmetry": 0.09, "isotope": "2H", "quadrupole_coupling_size_MHz": 0.193, "highest_NQR_line_MHz": 0.149}, "H2": {"Vzz_1e21_V_per_m2": 2.82, "asymmetry": 0.07, "isotope": "2H", "quadrupole_coupling_size_MHz": 0.195, "highest_NQR_line_MHz": 0.15}, "H3": {"Vzz_1e21_V_per_m2": 3.32, "asymmetry": 0.12, "isotope": "2H", "quadrupole_coupling_size_MHz": 0.229, "highest_NQR_line_MHz": 0.179}, "H4": {"Vzz_1e21_V_per_m2": 2.77, "asymmetry": 0.06, "isotope": "2H", "quadrupole_coupling_size_MHz": 0.192, "highest_NQR_line_MHz": 0.147}, "H5": {"Vzz_1e21_V_per_m2": 2.71, "asymmetry": 0.07, "isotope": "2H", "quadrupole_coupling_size_MHz": 0.188, "highest_NQR_line_MHz": 0.144}, "H6": {"Vzz_1e21_V_per_m2": 2.79, "asymmetry": 0.06, "isotope": "2H", "quadrupole_coupling_size_MHz": 0.193, "highest_NQR_line_MHz": 0.147}, "H7": {"Vzz_1e21_V_per_m2": 2.6, "asymmetry": 0.05, "isotope": "2H", "quadrupole_coupling_size_MHz": 0.179, "highest_NQR_line_MHz": 0.137}, "H8": {"Vzz_1e21_V_per_m2": 3.26, "asymmetry": 0.12, "isotope": "2H", "quadrupole_coupling_size_MHz": 0.225, "highest_NQR_line_MHz": 0.176}, "Br": {"Vzz_1e21_V_per_m2": 13.9, "asymmetry": 0.3, "Vzz_axis": "at 64° to the line to its nearest atom, an H", "isotope": "79Br", "quadrupole_coupling_size_MHz": 104, "highest_NQR_line_MHz": 52.8}}}, "structure": {"cell": {"a": 6.285, "b": 7.149, "c": 17.444, "beta": 100.72}, "sites": [["Ag", "4e", 0.1026, 0.0498, 0.0832], ["C", "4e", 0.0104, 0.4956, 0.2487], ["C", "4e", 0.1252, 0.04, 0.6898], ["C", "4e", 0.2959, 0.0925, 0.8436], ["C", "4e", 0.3386, 0.1033, 0.7095], ["C", "4e", 0.4235, 0.1296, 0.7885], ["C", "4e", 0.4735, 0.1378, 0.6485], ["N", "4e", 0.092, 0.0301, 0.8246], ["N", "4e", 0.3479, 0.2185, 0.5767], ["H", "4e", 0.0486, 0.4835, 0.1296], ["H", "4e", 0.154, 0.0485, 0.2649], ["H", "4e", 0.2566, 0.1151, 0.5463], ["H", "4e", 0.3601, 0.1121, 0.9053], ["H", "4e", 0.3939, 0.7328, 0.8286], ["H", "4e", 0.4123, 0.6801, 0.692], ["H", "4e", 0.4531, -0.0042, 0.3644], ["H", "4e", 0.4565, 0.2557, 0.5425], ["Br", "4e", 0.2208, 0.765, 0.516]], "relaxed_in": "r²SCAN+rVV10", "starting_structure": "a measured one from the Crystallography Open Database"}, "ground_state": {"method": "r²SCAN+rVV10", "program": "dft", "energy_above_hull_meV_per_atom": 191, "magnetic_order": "none"}, "notes_on_the_results": {"notes": ["By Löwdin's projections, Br's p orbital along the axis of Vzz holds 1.82 electrons, and the two across it 1.92 each on average. These counts move charge from anions to cations, so they compare only between sites with like neighbours, and to about 0.03 electron. In our tests an imbalance of under 0.2 electron followed the gradient poorly.", "The remaining notes are on the crystal's structure and ground state.", "Its volume ends 6% smaller than in the measured structure from which it began. The calculation leaves out thermal and zero-point expansion."]}, "run_times": {"this_property": ["r²SCAN+rVV10 single point with electric field gradients (72 atoms, 60 k-points): 26 s on 16 vCPUs (AMD EPYC).", "r²SCAN+rVV10 single point (72 atoms, 60 k-points): 38 s on 16 vCPUs (AMD EPYC).", "Together these used 17 vCPU-minutes."]}}